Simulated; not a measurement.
{"formula": "LaPt5Ge2", "space_group": "Immm", "property": "electric field gradients and quadrupole couplings", "method": {"name": "r²SCAN", "program": "dft", "known_error": "These runs use's own PAW data, which differ from the ground state's."}, "notes": ["The gradients are for atoms at rest. Vzz is the tensor's principal value of largest size. A coupling is the size of eQVzz/h, for the isotope's tabulated quadrupole moment Q (Stone, IAEA, INDC(NDS)-0833, 2021). A site's number counts its element's sites in the structure's order.", "Spin–orbit coupling is left out, which can move the gradients at and beside Pt. In our tests it moved some heavy elements' by next to nothing, and Bi's in Bi₂Se₃ by over half."], "caution": "Some of these results are doubtful; see the notes after them.", "structure": {"cell": {"a": 4.035, "b": 7.152, "c": 9.86}, "sites": [["La", "2a", 0, 0, 0], ["Pt", "2d", 0.5, 0, 0.5], ["Pt", "8l", 0, 0.1967, 0.3549], ["Ge", "4j", 0.5, 0, 0.2516]], "relaxed_in": "r²SCAN", "starting_structure": "a calculated one from the Alexandria database"}, "values": {"sites": {"La": {"Vzz_1e21_V_per_m2": 8.66, "asymmetry": 0.37, "isotope": "139La", "quadrupole_coupling_size_MHz": 43.2, "highest_NQR_line_MHz": 9.12}, "Pt1": {"Vzz_1e21_V_per_m2": -4.16, "asymmetry": 0.79, "Vzz_axis": "along c (towards a neighbouring Ge)"}, "Pt2": {"Vzz_1e21_V_per_m2": -7.04, "asymmetry": 0.94, "Vzz_axis": "along b"}, "Ge": {"Vzz_1e21_V_per_m2": 9.99, "asymmetry": 0.11, "isotope": "73Ge", "quadrupole_coupling_size_MHz": 47.4, "highest_NQR_line_MHz": 7.89}}}, "ground_state": {"method": "r²SCAN", "program": "dft", "energy_above_hull_meV_per_atom": 30, "magnetic_order": "none"}, "notes_on_the_results": {"notes": ["By Löwdin's projections in the DFT code, Pt1's d orbitals hold 8.99 electrons, and dxy + dx²−y² − (dxz + dyz)/2 − dz² is +0.12, with z along the axis of Vzz; Pt2's d orbitals hold 9.00 electrons, and dxy + dx²−y² − (dxz + dyz)/2 − dz² is +0.12, with z along the axis of Vzz. These counts move charge from anions to cations, so they compare only between sites with like neighbours, and to about 0.03 electron. A positive imbalance makes Vzz more positive, but uneven p orbitals, which aren't counted, often outweigh it.", "The gradient at Pt1 and Pt2 is what is left of large parts that cancel.", "At La and Ge, a coarser mesh of k-points may change the gradient by up to a quarter, or by 0.04 × 10²¹ V/m² where it is small.", "We haven't compared a gradient at Pt1 and Pt2 with measurement, so the known error doesn't cover it.", "Where the asymmetry is near 1, Vzz's sign and axis say little."]}, "run_times": {"this_property": ["r²SCAN single point with electric field gradients (8 atoms, 2,880 k-points): 92 s on 4 vCPUs (Intel Xeon).", "r²SCAN single point with electric field gradients on a coarser k-mesh as a check (8 atoms, 1,536 k-points): 2.3 min on 4 vCPUs (Intel Xeon).", "r²SCAN single point (8 atoms, 640 k-points): 32 s on 4 vCPUs (AMD EPYC).", "Together these used 17 vCPU-minutes."]}}